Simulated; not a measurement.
{"formula": "Ag4IBrCl2", "space_group": "I-4", "property": "band gap", "method": {"name": "HSE06, without phonons or spin–orbit coupling, but for the values that name the coupling", "program": "dft", "known_error": "In our tests on 80 compounds of Cu or Ag, HSE06 missed the measured gap by 0.35 eV on average, and was usually too narrow."}, "notes": ["The change that spin–orbit coupling makes to the gap is from HSE06 made self-consistent with it."], "values": {"band_gap_eV": 2.49, "gap_type": "direct", "valence_top_at": "Γ", "conduction_bottom_at": "Γ", "least_direct_gap_eV": 2.49, "band_gap_with_spin_orbit_eV": 2.39, "least_direct_gap_with_spin_orbit_eV": 2.39}, "structure": {"cell": {"a": 6.012, "c": 12.779}, "sites": [["Ag", "8g", 0.2253, 0.2419, 0.6284], ["I", "2a", 0, 0, 0], ["Br", "2c", 0, 0.5, 0.25], ["Cl", "2b", 0, 0, 0.5], ["Cl", "2d", 0, 0.5, 0.75]], "relaxed_in": "r²SCAN+rVV10", "starting_structure": "a calculated one from the Open Quantum Materials Database"}, "ground_state": {"method": "r²SCAN+rVV10", "program": "dft", "energy_above_hull_meV_per_atom": 71, "band_gap_eV": 1.53, "band_gap_with_spin_orbit_eV": 1.46, "magnetic_order": "none"}, "run_times": {"this_property": ["HSE06 single point, 2 runs (8 atoms): 6 s (16 k-points) and 26 s (4×4×4 k-mesh) on 16 vCPUs.", "HSE06+SOC single point (8 atoms, 16 k-points): 25 s on 16 vCPUs (AMD EPYC).", "Together these used 15 vCPU-minutes."]}}